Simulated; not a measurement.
{"formula": "TiV6Mn2", "space_group": "C2/m", "property": "relaxed structure and formation energy", "method": {"name": "r²SCAN", "program": "dft", "known_error": "On alloys and other crystals with few anions or none in our tests, it missed measured formation enthalpies by 0.05 eV per atom and volumes by 1.5% on average. Its competing phases and elements may have used any of our builds. Put on one zero, their energies agreed within 0.13 meV per atom in nine of ten, but about one magnetic run in fifty ended in another state."}, "notes": ["A learned potential took the relaxation's first steps, and DFT finished it. No distortion of lower symmetry was looked for, except any that an order of spins or orbitals brings, so the crystal may be unstable against one.", "The hull is built from a list of measured and predicted phases of these elements, in the same method. Most of those were relaxed by a learned potential and then loosely by DFT, which in a few left the potential's cell as it was.", "In our tests the cohesive energies of 22 transition metals missed by 0.4 eV per atom on average, and a compound carries its elements' errors in proportion.", "The states at the Fermi level are averaged over about 0.1 eV.", "A label such as V1 counts that element's sites, in the structure's order.", "The formation energy is relative to ω-Ti (lower in r²SCAN than its usual form), bcc V and antiferromagnetic δ-Mn (lower in r²SCAN than its usual form).", "Our list of phases has no other structure of this formula, so none was compared."], "structure": {"cell": {"a": 9.488, "b": 2.915, "c": 8.943, "beta": 110.84}, "sites": [["Ti", "2a", 0, 0, 0], ["V", "4i", 0.006, 0, 0.3291], ["V", "4i", 0.3222, 0, 0.1169], ["V", "4i", 0.3299, 0, 0.4364], ["Mn", "4i", 0.3314, 0, 0.7709]], "relaxed_in": "r²SCAN", "before_relaxation": {"source": "a calculated one from the Alexandria database", "space_group": "C2/m", "cell": {"a": 9.499, "b": 2.93, "c": 8.969, "beta": 109.95}, "sites": [["Ti", "2a", 0, 0, 0], ["V", "4i", 0.0053, 0, 0.3301], ["V", "4i", 0.3228, 0, 0.1166], ["V", "4i", 0.3303, 0, 0.4377], ["Mn", "4i", 0.3318, 0, 0.7717]]}}, "values": {"formation_energy_eV_per_atom": -0.067, "energy_above_hull_meV_per_atom": 38, "cohesive_energy_eV_per_atom": 4.42, "band_gap_eV": 0.0, "states_at_fermi_level_per_eV_per_atom": 0.92, "unenhanced_sommerfeld_coefficient_mJ_per_K2_per_mol_of_atoms": 2.16, "density_g_per_cm3": 6.66, "volume_Å3_per_atom": 12.84, "magnetic_order": "none", "dimensions_of_bonding": 3, "is_polar": false, "nearest_neighbours_Å": {"V–Mn": 2.43, "Ti–Mn": 2.56}, "neighbours": {"Ti": "4 Mn at 2.56 Å, 8 V (4 at 2.70, 2 at 2.86 and 2 at 2.92 Å) and 2 Ti at 2.91 Å", "V1": "3 Mn (2 at 2.51 and 1 at 3.00 Å), 10 V at 2.53 to 3.10 Å and 1 Ti at 2.92 Å", "V2": "4 Mn (2 at 2.51, 1 at 3.08 and 1 at 3.13 Å), 7 V at 2.52 to 2.91 Å and 3 Ti (2 at 2.70 and 1 at 2.86 Å)", "V3": "3 Mn (2 at 2.43 and 1 at 2.99 Å) and 11 V at 2.57 to 3.02 Å", "Mn": "10 V (6 at 2.43 to 2.51 and 4 at 2.99 to 3.13 Å), 2 Ti at 2.56 Å and 2 Mn at 2.91 Å"}, "lowest_mixture_of_other_formulas": [{"formula": "VMn", "space_group": "Pm-3m", "share_of_atoms": 0.444, "formation_energy_eV_per_atom": -0.224, "structure_is_from": "the Materials Project"}, {"formula": "TiV2", "space_group": "I4/mmm", "share_of_atoms": 0.333, "formation_energy_eV_per_atom": -0.016, "structure_is_from": "Alexandria"}, {"formula": "V", "share_of_atoms": 0.222}], "energy_above_that_mixture_meV_per_atom": 38}, "notes_on_the_results": {"notes": ["The relaxed crystal is itself among the listed phases, one from Alexandria.", "No lower state came from starting with parallel or opposed spins."]}, "run_times": {"relaxation_and_ground_state": ["The learned potential PET-OMat, first guess at the structure, which DFT may not use (9 atoms): 11 s on 4 vCPUs (AMD EPYC).", "r²SCAN single point, 3 runs (9 atoms): from 15 s (432 k-points, light settings) to 23 s (108 k-points, spin-polarised) on 4 vCPUs (AMD EPYC), summing to 55 s.", "r²SCAN single point, 31 runs: from 11 s (9 atoms, 432 k-points, spin-polarised, light settings) to 42 s (18 atoms, 256 k-points, spin-polarised, light settings) on 16 vCPUs (AMD EPYC), summing to 11 min.", "r²SCAN relaxation, 6 runs: from 14 s (9 atoms, 400 k-points, 7 steps) to 71 s (18 atoms, 144 k-points, spin-polarised, 12 steps) on 16 vCPUs (AMD EPYC), summing to 4.8 min.", "r²SCAN single point, 3 runs (spin-polarised, light settings): from 61 s (9 atoms, 432 k-points) to 3.8 min (18 atoms, 216 k-points) on 16 vCPUs (AMD EPYC), summing to 7.9 min.", "r²SCAN single point (18 atoms, 216 k-points, spin-polarised, light settings): 7.9 min on 32 vCPUs (AMD EPYC).", "r²SCAN single point with band energies (9 atoms, 432 k-points, bands at 571 k-points): 13 s on 16 vCPUs (AMD EPYC).", "Together these used 11 vCPU-hours."]}}